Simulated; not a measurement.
{"formula": "Pd2B", "space_group": "Pnnm", "property": "surface energy and work function", "of": {"face": "(1 0 0)", "termination": "half a plane of Pd, with B at 1.15 Å, 2 Pd at 2.32 Å and B at 3.49 Å beneath it as cut"}, "method": {"name": "r²SCAN on a slab", "program": "dft", "known_error": "In our r²SCAN tests, work functions were 0.2 eV too low on average and up to 0.7 (37 faces of 16 crystals), and five elements' mean surface energies within 21% of measurement; compounds' are untested."}, "notes": ["The surface stress is rough: in our test on one face of a metal, it went from 0.8 to 1.9 N/m with the mesh and the thickness.", "The cut leaves half of one plane on each side, and a face that ends in a whole plane can have very different values.", "The cut breaks 61.6 Pd–Pd (2.88 to 3.02 Å) and 12.3 Pd–B (2.14 Å) bonds per nm², for the two new faces together.", "The slab is bare and stoichiometric. A learned potential (PET-OMat) chose its cut and starting positions, from which r²SCAN relaxed it. A reconstruction may have been missed, and no other thickness was tried."], "structure": {"cell": {"a": 4.685, "b": 5.16, "c": 3.148}, "sites": [["Pd", "4g", 0.2544, 0.344, 0], ["B", "2a", 0, 0, 0]], "relaxed_in": "r²SCAN", "starting_structure": "a measured one from the Crystallography Open Database", "slab": {"atoms": 18, "thickness_A": 14.1, "surface_cell": {"a": 3.15, "b": 5.16, "gamma": 90.0}}}, "values": {"surface_energy_J_per_m2": 1.87, "work_function_eV": 3.88, "tensile_surface_stress_averaged_over_directions_N_per_m": 1.4, "outer_atoms_move_out_from_slab_middle_A": {"Pd": -0.21}}, "ground_state": {"method": "r²SCAN", "program": "dft", "energy_above_hull_meV_per_atom": 0, "magnetic_order": "none"}, "notes_on_the_results": {"notes": ["Another cut of this face gives 1.8 J/m²."]}, "run_times": {"this_property": ["The learned potential PET-OMat, screening and relaxations of candidate slabs, 3 runs (at most 112 atoms): from 29 s (1 face) to 2.9 min (14 faces) on 16 vCPUs (AMD EPYC), summing to 3.9 min.", "r²SCAN relaxation in a fixed cell, 4 runs (cell with vacuum): from 2.0 min (18 atoms, 84 k-points, 5 steps) to 4.2 min (36 atoms, 42 k-points, 6 steps) on 16 vCPUs, summing to 11 min.", "r²SCAN single point, 8 runs: from 10 s (6 atoms, 2,808 k-points) to 1.7 min (36 atoms, 99 k-points, cell with vacuum) on 16 vCPUs, summing to 5.4 min.", "Together these used 5.5 vCPU-hours.", "These runs were for 4 cuts of its faces together."]}}